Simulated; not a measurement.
{"formula": "W2Co3P", "space_group": "P6_3/mmc", "property": "electric field gradients and quadrupole couplings", "method": {"name": "r²SCAN", "program": "dft", "known_error": "In our tests on 74 crystals, 83 quadrupole couplings of various elements lay typically 10% from the measured ones, and within 25% four times in five, though small ones can be far off."}, "notes": ["The gradients are for atoms at rest. Vzz is the tensor's principal value of largest size. A coupling is the size of eQVzz/h, for the isotope's tabulated quadrupole moment Q (Stone, IAEA, INDC(NDS)-0833, 2021).", "Spin–orbit coupling is left out, which can move the gradients at and beside W. In our tests it moved some heavy elements' by next to nothing, and Bi's in Bi₂Se₃ by over half.", "We haven't compared a gradient at W with measurement, so the known error doesn't cover it.", "The remaining notes are on the crystal's structure and ground state.", "r²SCAN puts the magnetic metals Cr, Fe and Co too low in energy beside many of their compounds, so one that has been made can seem unstable, most of all where that element is among its competing phases."], "caution": "Some of these results are doubtful; see the notes after them.", "structure": {"cell": {"a": 4.708, "c": 7.249}, "sites": [["W", "4f", "1/3", "2/3", 0.0654], ["Co", "6h", 0.8317, 0.6634, 0.25], ["P", "2a", 0, 0, 0]], "relaxed_in": "r²SCAN", "starting_structure": "a calculated one from the Materials Project"}, "values": {"sites": {"W": {"Vzz_1e21_V_per_m2": -31.1, "asymmetry": 0.0}, "Co": {"Vzz_1e21_V_per_m2": 2.52, "asymmetry": 0.73, "Vzz_axis": "at right angles to c", "isotope": "59Co", "quadrupole_coupling_size_MHz": 25.6, "highest_NQR_line_MHz": 5.16}, "P": {"Vzz_1e21_V_per_m2": -3.79, "asymmetry": 0.0}}}, "ground_state": {"method": "r²SCAN", "program": "dft", "energy_above_hull_meV_per_atom": 68, "magnetic_order": "none"}, "notes_on_the_results": {"notes": ["By Löwdin's projections, Co's d orbitals hold 7.90 electrons, and dxy + dx²−y² − (dxz + dyz)/2 − dz² is +0.10, with z along the axis of Vzz. These counts move charge from anions to cations, so they compare only between sites with like neighbours, and to about 0.03 electron. A positive imbalance makes Vzz more positive, but uneven p orbitals, which aren't counted, often outweigh it.", "At W and P, a coarser mesh of k-points may change the gradient by up to a quarter, or by 0.04 × 10²¹ V/m² where it is small."]}, "run_times": {"this_property": ["r²SCAN single point with electric field gradients (12 atoms, 1,764 k-points): 9 s on 16 vCPUs (AMD EPYC).", "r²SCAN single point with electric field gradients (12 atoms, 847 k-points): 15 s on 4 vCPUs (AMD EPYC).", "r²SCAN single point (12 atoms, 847 k-points): 23 s on 4 vCPUs (AMD EPYC).", "Together these used 4.9 vCPU-minutes."]}}